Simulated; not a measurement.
{"formula": "BaCoRuO6", "space_group": "P312", "property": "Mössbauer parameters", "of": {"nucleus": "99Ru"}, "method": {"name": "r²SCAN", "program": "dft", "known_error": "In our tests its isomer shifts missed 11 measured ones by 0.06 mm/s on average, of a range of 1.9."}, "notes": ["Those differ slightly, which adds to the error of any difference between the runs, and can by itself fail a check.", "The parameters are for atoms at rest. Velocities are for the γ ray of 89.4 keV. They are calculated without the U, on the structure and in the magnetic order that r²SCAN+U gave. The coupling is eQVzz, for the excited level's tabulated quadrupole moment Q of +231 mb (Stone, IAEA, INDC(NDS)-0833, 2021).", "The hyperfine field rests on the calculated magnetic order, leaves out its orbital and dipolar parts, which can be as large, and isn't given as a value. In our tests on two oxides, with parallel spins, it was 0.9 and 2.9 times the measured one.", "The isomer shift is against Ru metal, from the density at the nucleus by a straight line that is fitted to the measured shifts of 11 sites. Four of those are complex ions, which we calculated in salts of our own choice. We haven't compared this nucleus's calculated couplings with measured ones.", "The gradients are those of the magnetic state, whose order, uneven filling of the orbitals or slight distortion can give a site a gradient or an asymmetry that the structure's symmetry forbids.", "The gradient at Ru depends on how its open d shell is filled, which spin–orbit coupling, left out here, can change. In our tests on four salts of Fe with nearly degenerate d orbitals, the splittings were mostly 1.6 to 3 times too large.", "The remaining notes are on the crystal's structure and ground state.", "r²SCAN+U can choose the wrong magnetic order, or give one to a crystal that really has none."], "caution": "Some of these results are doubtful; see the notes after them.", "structure": {"cell": {"a": 5.057, "c": 5.642}, "sites": [["Ba", "1a", 0, 0, 0], ["Co", "1d", "1/3", "2/3", 0.5], ["Ru", "1f", "2/3", "1/3", 0.5], ["O", "6l", 0.0024, 0.3978, 0.6873]], "relaxed_in": "r²SCAN+U (U = 2.3 eV on Co)", "starting_structure": "a calculated one from the Alexandria database"}, "values": {"sites": {"Ru": {"isomer_shift_mm_per_s": 0.4, "quadrupole_coupling_mm_per_s": -0.48, "Vzz_1e21_V_per_m2": -6.16, "asymmetry": 0, "Vzz_axis": "along c", "contact_hyperfine_field_T": null}}}, "ground_state": {"method": "r²SCAN+U", "program": "dft", "energy_above_hull_meV_per_atom": 45, "magnetic_order": "antiferromagnetic"}, "notes_on_the_results": {"notes": ["At Ru the calculation gives a contact hyperfine field of size 24.7 T.", "By Löwdin's projections, Ru's d orbitals hold 5.89 electrons, and dxy + dx²−y² − (dxz + dyz)/2 − dz² is −0.08, with z along the axis of Vzz. These counts move charge from anions to cations, so they compare only between sites with like neighbours, and to about 0.03 electron. A positive imbalance makes Vzz more positive, but uneven p orbitals, which aren't counted, often outweigh it.", "By the DFT code in r²SCAN the crystal is a metal, with moments of up to 0.77 μB, so these values are of another state than the DFT code's in r²SCAN+U.", "The remaining notes are on the crystal's structure and ground state.", "The crystal has moments on Ru, which has no U, and in our tests on such compounds the gap in r²SCAN+U was typically a third of HSE06's.", "The ground state leaves out spin–orbit coupling, which is strong on Ru, and can change or remove the moments, and with them the order and any gap."]}, "run_times": {"this_property": ["r²SCAN single point (18 atoms, 48 k-points, spin-polarised): 15 s on 4 vCPUs (AMD EPYC).", "r²SCAN single point (18 atoms, 500 k-points, spin-polarised): 27 s on 16 vCPUs (AMD EPYC).", "r²SCAN single point with electric field gradients, 2 runs (18 atoms, spin-polarised): 33 s (500 k-points) and 54 s (1,014 k-points) on 16 vCPUs (AMD EPYC).", "r²SCAN single point (18 atoms, 500 k-points, spin-polarised): 36 s on 16 vCPUs (AMD EPYC).", "Together these used 41 vCPU-minutes."]}}